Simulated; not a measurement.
{"fragment": "Al(CH3)2Cl", "formula": "AlC2H6Cl", "face": "Al₃Ta(110)", "about": "Part of a network of reactions for the thermal atomic layer deposition of Al3Ta on itself. The slab was cut from the crystal at rev-vdW-DF2's lattice (a = 3.846, c = 8.550 Å), and is 8.1 Å thick, with its lowest 57% of atoms held and Al outermost. In rev-vdW-DF2 it had the lowest surface energy of 23 endings of 9 low-index faces that aren't polar, each in its smallest cell, at chemical potentials midway between those of the film's equilibria with its two neighbouring solids. In rev-vdW-DF2's tests of this slab with Cl, CO and an adatom, a finer k-mesh than the energies' moved an energy of adsorption by up to 0.01 eV (0.7%), a wider cell (where the site was the same) by 0.01 eV (0.6%), and more held layers by 0.04 eV (2.3%), where the percentages are of those energies' mean size.", "method": "Plane-wave PAW DFT. rev-vdW-DF2 made the structures and vibrations, from starts that learned potentials proposed, and r²SCAN+rVV10, optB88-vdW and RPBE are single points on those structures. optB88-vdW is close kin to rev-vdW-DF2, so their agreement shows little, and RPBE has no dispersion, so it binds large fragments too weakly. A star marks what is adsorbed. Each fragment is alone in its cell on a clean face, where a film that grows is crowded and rough. Energies are electronic, with no zero-point energy unless they say so. The slab is Al66Ta18, with its lowest 48 atoms held, in a cell of 1.40 nm² by 25 Å, with a dipole correction. Its k-mesh is 2×2 shifted for structures and 3×3 for energies, which are extrapolated from a Gaussian smearing of 0.2 eV. Each energy had a search for lower electronic states. rev-vdW-DF2's also tested for a magnet, and the other methods have spin only where it found one. Free molecules and solids were relaxed in rev-vdW-DF2 too, in cells and meshes of their own, and each method has one cutoff for them and the slab. Atoms count as bonded within 1.22 times the sum of their covalent radii plus 0.1 Å, and hollows of different stacking aren't told apart. Wavenumbers are with the slab held still, so by the reduced mass the stretch of a bond to one of its atoms is too low, by up to about half where that atom is much the lighter.", "search": "The learned potential PET-MAD relaxed 112 starts, which were made by bringing the free molecule down onto the face, and as that could put its centre on the slab, 48 more that were docked. It then tried 64 changes to the lowest. Another learned potential relaxed 144 more starts. DFT relaxed 5 of the proposed structures.", "known_errors": ["Against 9 binding energies of H, O and small molecules on Ru, Rh and Ir, derived from measurements, the mean absolute error was 0.33 eV (29% of the mean size) in rev-vdW-DF2, 0.49 (43%) in r²SCAN+rVV10, 0.33 (29%) in optB88-vdW and 0.29 (25%) in RPBE. In rev-vdW-DF2, all of them were too strong. RPBE's error is mostly that of NH₃ and two alkanes, which it binds too weakly or not at all. In rev-vdW-DF2, 7 differences between them of over 0.2 eV (0.61 on average) were 25% off, and 100% had the right sign. So rev-vdW-DF2 missed our pass mark (0.2 eV and 25%, with differences under 50% off and 85% right in sign). Trends between faces are barely tested. No measured case had a halogen, a precursor or a large ligand, or was on Mo or a compound.", "In all 26 whole reactions that were checked against tabulated enthalpies (of metal halides, carbonyls and RuO₄), all four methods put the way from the gaseous precursor to the film too far uphill, by a mean 1.6 to 1.9 eV a molecule (47% to 57% of the mean size). Their spread doesn't show this error, and how it's shared among the steps is unknown.", "A random 75 early fragments were searched again, about three times as hard and from another seed. In rev-vdW-DF2 that found a state over 0.1 eV lower (3% of a mean formation energy) in 6 of them, by at most 0.8 eV. The larger ones among them had had about 50 to 65 starts on PET-MAD, where later ones have 112."], "adsorption_energy_eV": {"reaction": "Al(CH3)2Cl(g) → Al(CH3)2Cl*", "rev-vdW-DF2": -1.51, "r²SCAN+rVV10": -1.69, "optB88-vdW": -1.48, "RPBE": -0.62, "range": "1.07 eV, 81% of their mean size (0.21 eV without RPBE)", "signs": "agree"}, "formation_energy_eV": {"reaction": "Al(solid) + 2 CH4(g) + HCl(g) → Al(CH3)2Cl* + 1.5 H2(g)", "rev-vdW-DF2": -1.37, "r²SCAN+rVV10": -1.47, "optB88-vdW": -1.55, "RPBE": -0.37, "range": "1.18 eV, 99% of their mean size (0.18 eV without RPBE)", "signs": "agree"}, "desorption": {"about": "Whole, by detailed balance with an ideal gas, assuming that every collision sticks with no barrier, on 15 sites a nm². It may react sooner. The adsorbate's atoms vibrate harmonically on a rigid slab, with imaginary modes and those under 50 cm⁻¹ raised to that, which understates the entropy of what is loosely bound.", "°C": [200, 300, 400], "rev-vdW-DF2_zero_point_change_on_adsorbing_eV": 0.01, "free_energy_of_adsorption_at_10_Pa_eV": {"rev-vdW-DF2": [-0.13, 0.15, 0.43], "r²SCAN+rVV10": [-0.31, -0.03, 0.25], "optB88-vdW": [-0.09, 0.19, 0.47], "RPBE": [0.77, 1.05, 1.32]}, "log10_rate_constant_per_s": {"rev-vdW-DF2": [2.6, 5.2, 7.1], "r²SCAN+rVV10": [0.7, 3.7, 5.7], "optB88-vdW": [3.0, 5.5, 7.3], "RPBE": [12.1, 13.1, 13.7], "range": [11.4, 9.4, 8.0], "range_without_RPBE": [2.3, 1.8, 1.6]}}, "in_rev-vdW-DF2": {"bonded": "Al to 3 Al and 1 Ta; C to 1 Al; Cl to 1 Al", "bonds_to_the_slab_Å": {"Al1–Al(s)": [2.69, 2.94, 3.04], "Al1–Ta(s)": [2.79], "C6–Al(s)": [2.16], "Cl10–Al(s)": [2.41]}, "own_bonds_Å": {"Al1–C2": 1.98, "Al1–C6": 2.29, "Al1–Cl10": 2.37}, "bader_charge_e": -0.85, "bader_charges_e": {"Al1": 1.58, "C2": -0.7, "C6": -0.88, "Cl10": -0.88}, "work_function_eV": {"clean": 4.01, "with_it": 4.09}, "d_band_centre_of_the_bonded_atoms_when_clean_eV": 0.47, "largest_move_of_a_slab_atom_Å": 0.19, "wavenumbers_cm-1": "56 79 95 111 139 150 159 177 178 201 256 304 378 546 591 624 634 664 1178 1203 1381 1389 1394 1399 2905 2909 2952 2976 2986 3001", "poses_and_their_eV_above_it_on_the_structures_mesh": [["Al to 3 Al and 1 Ta; C to 1 Al; Cl to 1 Al", 0.0], ["Al to 3 Al and 1 Ta; C to 1 Al; Cl to 1 Al", 0.06], ["Al to 4 Al and 1 Ta; Cl to 2 Al", 0.21]], "structure_Å": "Al1 0.00 0.00 1.53; C2 1.48 0.14 2.85; H3 1.15 -0.22 3.84; H4 2.36 -0.46 2.55; H5 1.82 1.18 2.98; C6 -1.39 1.64 2.32; H7 -1.38 2.73 2.44; H8 -0.77 1.31 3.17; H9 -2.42 1.28 2.53; Cl10 -1.32 -1.75 2.43; Ta(s) 0.11 -0.21 -1.24; Al(s) -1.30 1.93 0.19; Al(s) 1.50 1.95 -0.08; Al(s) -1.30 -2.35 0.10"}, "run_times": ["a search for a fragment's poses with the learned potential PET-MAD (94 atoms): 876 s on 16 vCPUs (AMD EPYC).", "relaxations with a learned potential, and not DFT (94 atoms): 42 s on one shared H100.", "rev-vdW-DF2 relaxation of a slab, 6 runs (84 to 94 atoms): 35 to 503 s each on 16 vCPUs (AMD EPYC, Intel Xeon).", "rev-vdW-DF2 single point on a slab, with a search for lower electronic states, 3 runs (84 to 94 atoms): 18 to 240 s each on 16 vCPUs (AMD EPYC).", "r²SCAN+rVV10 single point on a slab, with a search for lower electronic states, 2 runs (84 to 94 atoms): 126 to 136 s each on 16 vCPUs (AMD EPYC).", "optB88-vdW single point on a slab, with a search for lower electronic states, 2 runs (84 to 94 atoms): 29 to 67 s each on 16 vCPUs (AMD EPYC).", "RPBE single point on a slab, with a search for lower electronic states, 2 runs (84 to 94 atoms): 28 to 29 s each on 16 vCPUs (AMD EPYC).", "rev-vdW-DF2 force constants of an adsorbate by finite differences in the DFT code, 2 runs (94 atoms): 385 to 530 s each on 16 vCPUs (AMD EPYC)."]}